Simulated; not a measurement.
{"formula": "MgNbRuRh", "space_group": "F-43m", "property": "optical response and colour of a metal", "method": {"name": "r²SCAN", "program": "dft", "known_error": "In our tests on 21 metals, its reflectance near 633 nm missed the measured one by 4 percentage points in the median, but by 19 to 28 in copper, TiN and AuAl₂, and in an earlier test by 38 in VN."}, "notes": ["The spectrum is that of independent particles, without local fields or spin–orbit coupling. The free electrons' damping isn't calculated, but taken as 0.1 eV. The transitions between bands are smeared by 0.1 eV, and their lifetimes, which would smooth peaks and dips, are left out.", "A reflectance is a flat surface's at normal incidence, and the colour is that of its mirror reflection in daylight. They and ε are means over polarisations. The film is free-standing and has that mean ε, and the sunlight is AM1.5G. The sphere is far smaller than the wavelength, and a value for a range is a mean over photon energy. The dip is the lowest clear local minimum from 390 to 750 nm, and its place is only rough.", "The lowest plasmon is taken as the first energy at which ε₁ rises through zero with an ε₂ under 2, or under 5 if that zero is sharp. The strongest peak of energy loss can lie far higher. Over 8 eV ε₁ often grazes zero, so the plasmon can be many eV wide, and another zero could have counted. Its energy hasn't been tested against measurement."], "structure": {"cell": {"a": 6.234}, "sites": [["Mg", "4a", 0, 0, 0], ["Nb", "4b", 0.5, 0.5, 0.5], ["Ru", "4c", 0.25, 0.25, 0.25], ["Rh", "4d", 0.75, 0.75, 0.75]], "relaxed_in": "r²SCAN", "starting_structure": "a calculated one from the Open Quantum Materials Database"}, "values": {"unscreened_plasma_energy_of_free_electrons_eV": 1.76, "lowest_plasmon_eV": 14.77, "interband_onset_eV": null, "reflectance_percent": {"450 nm": 59, "550 nm": 54, "633 nm": 51, "650 nm": 52}, "permittivity_at_633_nm": {"ε1": 9.8, "ε2": 22}, "dip_in_reflectance": {"wavelength_nm": 610, "reflectance_percent": 50}, "interband_ε2": {"0.5 eV": 56, "0.75 eV": 52, "1 eV": 41, "1.25 eV": 34, "1.5 eV": 32, "2 eV": 21, "3 eV": 26, "5 eV": 11}, "colour_CIELAB": {"L*": 78, "a*": -2, "b*": -4, "C*": 5}, "sunlight_absorbed_by_an_opaque_piece_percent": 42, "daylight_through_a_10_nm_film_percent": 15, "absorption_of_a_small_sphere_in_water_um2_per_um3": {"400 to 700 nm": 8.0, "700 to 1350 nm": 3.6}, "mean_interband_ε2_from_800_to_2500_nm": 43}, "ground_state": {"method": "r²SCAN", "program": "dft", "energy_above_hull_meV_per_atom": 2, "magnetic_order": "none"}, "notes_on_the_results": {"notes": ["The mean ε₁ first rises through zero at 0.12 eV, but with an ε₂ of 155 that is too damped to count as a plasmon. The lowest zero that is sharp, or has little loss, is the plasmon at 14.77 eV.", "Up to 8 eV, the mean ε₂ of the transitions between bands has a local peak of 35 at 2.5 eV. It is already over 1 at 0.3 eV, the lowest energy that is looked at, so no onset is given. A clear window, in which it stays under 1 just above the plasmon, is looked for only where the plasmon lies under 5 eV.", "Between 0.5 and 5 eV, a small sphere of it in water absorbs with its most prominent peak at 1.96 eV, where its cross-section for each volume is 6.9 μm² per μm³ and ε is 9.9 + 22i. By 5 eV that cross-section has risen further, to 41. The sphere's plasmon needs ε₁ near −3.5 and a small ε₂."]}, "run_times": {"this_property": ["r²SCAN single point with independent-particle optics (4 atoms, 1,024 k-points, 64 bands, k·p interpolation between the k-points): 24 s on 4 vCPUs (AMD EPYC)."]}}